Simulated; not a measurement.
{"formula": "ZnAl2Te4", "space_group": "I-4", "property": "point defect", "of": {"defect": "Zn vacancy"}, "method": {"name": "HSE06 supercell at one k-point, with the atoms held where r²SCAN+rVV10 left them after a search in PBEsol, and corrected for its size", "program": "VASP 6.6.1, with our DFT code for the band gap and the permittivities, and pydefect 0.10.1 for the correction", "known_error": "This sort of defect wasn't checked systematically, but donors' levels deeper than 0.1 eV were 0.3 eV from measured ones on average, and anion vacancies' 0.5 eV; it binds localised holes less deeply than our study in r²SCAN, by up to 2 eV in the widest gaps."}, "notes": ["Charges from +4 to −2 were calculated, in a supercell of 56 atoms whose images lie 12.0 Å apart. There, at one mean-value k-point, away from Γ, VASP relaxed 40 defect structures with PBEsol, and then, with r²SCAN+rVV10, the best at each charge that the defect held. A relaxation stops, often at its first step in the second functional, once it is predicted to gain under 4 meV more in the first or 8 meV in the second, and that gain is counted. One that runs out of steps may have up to 50 meV left. The size correction (after Kumagai and Oba) uses a static permittivity of 9.6 to 9.8 by axis.", "At a charge of 0 or above, the vacancy's holes can bond the anions around it in many ways. So further starting structures brought those anions together, or moved one towards the empty site. The most promising new structures, if any, were also relaxed in r²SCAN+rVV10, and count where it finds them clearly lower. A still lower one isn't ruled out.", "Each charge's spin was chosen at a k-point that splits degenerate levels, and in PBEsol unless another came close there, so a higher one may be the true one.", "The remaining notes are on the crystal's structure and ground state.", "The gap in r²SCAN+rVV10 is typically 20 to 30% too narrow, by our tests.", "With spin–orbit coupling a gap in r²SCAN+rVV10 is usually too narrow, so it needn't be nearer the real one than the gap without."], "caution": "Some of these results are doubtful; see the notes after them.", "values": {"host_band_gap_eV": 2.44, "stable_charges": [0, -1, -2], "further_charges_may_be_stable": true, "transition_levels": [{"charges": "0/-1", "above_valence_band_eV": 0.49, "below_conduction_band_eV": 1.96}, {"charges": "-1/-2", "above_valence_band_eV": 0.84, "below_conduction_band_eV": 1.6}]}, "structure": {"cell": {"a": 6, "c": 11.829}, "sites": [["Zn", "2a", 0, 0, 0], ["Al", "2b", 0, 0, 0.5], ["Al", "2c", 0, 0.5, 0.25], ["Te", "8g", 0.2349, 0.2617, 0.6328]], "relaxed_in": "r²SCAN+rVV10", "starting_structure": "a calculated one from the Materials Project"}, "ground_state": {"method": "r²SCAN+rVV10", "program": "our DFT code", "energy_above_hull_meV_per_atom": 0, "magnetic_order": "none"}, "notes_on_the_results": {"notes": ["VASP then ran HSE06 on five of the defect's structures and on the perfect cell, with the atoms held. Those are the states that were stable in r²SCAN or might become so, and the hybrid hasn't tested any other charge. The valence-band top is the perfect cell's highest level, moved by r²SCAN's step from its k-point to the true top, and the gap of 2.4 eV is HSE06's by our DFT code. These values leave out spin–orbit coupling, which narrows the ground state's gap by 0.27 eV.", "As the Fermi level rises through the gap, the defect's charge goes from 0 to −1, then −2. (0/−1) lies 0.49 eV above the valence-band top and 1.96 eV below the conduction-band bottom. (−1/−2) lies 0.84 eV above the valence-band top and 1.60 eV below the conduction-band bottom. No positive state was found to be stable in the gap (though the crossing (+2/0) lies only 0.04 eV inside the valence band).", "Counting from the valence-band top, the study from r²SCAN+rVV10's energies, in the same gap, has (0/−1) not settled; (−1/−2) at 0.98 eV. That study's energy at a charge of −1 isn't plain r²SCAN's, whose self-interaction tends to spread a carrier. The trapped hole's energy is taken from its orbital, as calculated in the same structure without that carrier.", "At a charge of −2, its 4 nearest Te (at first 2.65 Å away) move about 0.15 Å inwards. At a charge of −1, with one unpaired electron and 70% of the atoms' spin on two Te, its 4 nearest Te (at first 2.65 Å away) move by up to 0.4 Å inwards. At a charge of 0, with two unpaired electrons and 71% of the atoms' spin on four Te, its 4 nearest Te (at first 2.65 Å away) move by up to 0.4 Å inwards.", "At a charge of 0 a carrier has a wide orbital, which in so small a cell gains up to 0.08 eV too much by exchange with itself, so it may be bound that much less. With self-interaction taken out, the study in r²SCAN traps a hole 0.98 eV from the valence-band top, at a charge of −1. Methods can differ by half an eV or more on such a carrier, even on one structure.", "The study in r²SCAN has these doubts, which the hybrid hasn't tested. With the Fermi level at the valence-band top, Al on Zn's site and a distant vacancy of Al together cost 0.9 eV less, so there this vacancy may turn into such a pair.", "HSE06 often makes so wide a gap too narrow, by a few tenths of an eV or, in the widest, by over 2 eV, so levels may lie further from one edge or both than is given, and one just inside the true gap may be missed."]}, "run_times": {"this_property": ["Our DFT code, r²SCAN single point, 2 runs (7 atoms): 8 s (4×4×4 k-mesh) and 13 s (200 k-points) on 4 vCPUs (AMD EPYC).", "Our DFT code, r²SCAN single point with band energies, 3 runs (7 atoms): from 8 s (5×5×5 k-mesh, bands at 4 k-points) to 15 s (4×4×4 k-mesh, bands at 62 k-points) on 4 vCPUs (AMD EPYC), summing to 37 s.", "Our DFT code, HSE06 single point with band energies (7 atoms, 4×4×4 k-mesh, bands at 2 k-points): 48 s on 16 vCPUs (AMD EPYC).", "Our DFT code, r²SCAN DFPT Γ-point phonons, permittivity and Born charges with their ground state (7 atoms, 75 k-points, 7×7×7 k-mesh for the density and further k-points of its own for the field's response): 44 s on 16 vCPUs (AMD EPYC).", "pydefect, finite-size charge corrections, 54 runs: 1 to 4 s each on 4 vCPUs, summing to 2.0 min.", "Its runs, timed or not, include those on the perfect crystal, and the semilocal search for the defect's structures."]}}